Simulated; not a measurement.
{"formula": "Li8AmO6", "space_group": "R-3", "property": "refractive index and optical absorption", "method": {"name": "r²SCAN by independent particles, moved to HSE06's gap, without excitons, local fields, phonons or spin–orbit coupling", "program": "dft", "known_error": "We have no test on magnets, and in our tests on 54 other crystals with direct gaps over 1.2 eV, it missed the refractive index measured below the gap by 3% on average."}, "notes": ["Spin–orbit coupling, which is left out, splits a partly filled f shell, and may change the gap and this spectrum markedly.", "The onsets share the error of HSE06's gap. We have no test on such magnets, and in our tests on four magnetic dioxides of actinides HSE06 missed the measured gap by 0.3 eV on average.", "Coordinates of k are in the reciprocal axes of the conventional cell.", "The remaining notes are on the crystal's structure and ground state.", "Nearly all the compounds of Am from which the hull is built are copies of like elements' compounds, so a missing competing phase is likelier than usual.", "A partly filled 5f shell has several states in r²SCAN, and a calculation can end in one that is up to 0.1 eV per atom above the lowest, with another gap and another ranking of the magnetic orders. In our tests against measurement, r²SCAN bound trivalent americium too weakly, by about 0.8 eV for each Am atom, and tetravalent by 0.4. So it can make americium divalent where it really isn't.", "r²SCAN puts the filled 5f levels of americium too high and the empty ones too low, so the real gap may be much wider than r²SCAN's, as it was by 1.5 to 2 eV in our tests of three dioxides.", "With spin–orbit coupling a gap in r²SCAN is usually too narrow, so it needn't be nearer the real one than the gap without.", "r²SCAN can choose the wrong magnetic order, or give one to a crystal that really has none."], "caution": "Some of these results are doubtful; see the notes after them.", "structure": {"cell": {"a": 5.529, "c": 16.209}, "sites": [["Li", "6c", 0, 0, 0.3584], ["Li", "18f", 0.0195, 0.3097, 0.2095], ["Am", "3a", 0, 0, 0], ["O", "18f", 0.0096, 0.3611, 0.7531]], "relaxed_in": "r²SCAN", "starting_structure": "a guess, made by putting other elements into another crystal's structure, with its cell estimated from like compounds, by learned potentials and a fit to DFT's volumes"}, "values": {"refractive_index_at_long_wavelengths": 1.8, "electronic_permittivity": 3.24, "refractive_index_at_589_nm": 1.84, "refractive_index_at_589_nm_by_polarisation": {"across c": 1.81, "along c": 1.9}, "birefringence_at_long_wavelengths": 0.066, "birefringence_at_589_nm": 0.084, "abbe_number": null, "onset_of_direct_absorption_at_1_per_μm_eV": 2.71, "onset_above_band_gap_eV": 0.12, "onset_of_direct_absorption_at_10_per_μm_eV": 4.77, "direct_absorption_at_589_nm_per_μm": 0, "efficiency_of_an_ideal_solar_cell_0.5_μm_thick_by_direct_absorption_percent": 5.8}, "ground_state": {"method": "r²SCAN", "program": "dft", "energy_above_hull_meV_per_atom": 10, "magnetic_order": "ferromagnetic", "kind_of_order_is_decided_in_this_method": false}, "notes_on_the_results": {"notes": ["Every transition is moved up by 1.78 eV, which makes the least direct gap 2.71 eV, as in HSE06. The band gap in HSE06 is 2.59 eV, and without phonons nothing is absorbed between the two.", "The transition across r²SCAN's least direct gap, at a point near k = (0.3, −0.03, 0.08), is weak: its Kane energy 2|p|²/m is 0.01 eV, as a mean over polarisations (0.00 across c and 0.04 along c). No transition at that point up to 3.0 eV higher has a mean Kane energy of 1 eV.", "The polarisations' onsets lie close together: their spread, from where one reaches 1 per μm to where all do, is 0.04 eV.", "Up to 10 eV, the mean ε₂, smoothed by 0.1 eV, has peaks of 0.24 at 3.8 eV, 1.2 at 4.9 eV, 2.8 at 6.6 eV and 2.4 at 8.1 eV.", "The mean index rises by 0.0529 from 656 to 486 nm, for an Abbe number of 15.9, which doesn't count, since the crystal absorbs at or near those wavelengths.", "Sunlight (AM1.5G) offers 5.2 mA/cm² above the band gap of 2.59 eV, of which a film 500 nm thick on a mirror, with no reflection at its front, absorbs 2.8 by direct transitions. With only the radiative loss of a perfect absorber with that gap, a film's efficiency would be 5.8%. That is as uncertain as the absorption near the edge.", "The shift exceeds the gap that it corrects, so the strength of the absorption near the edge is uncertain. Where that absorption is strong, the index is uncertain too, even at long wavelengths. In a magnet one shift for all transitions is crude, and those within an ion's own shell, which colour many such crystals, are missing. With Am, spin–orbit coupling could lower the edge by anything from almost nothing to about 1.2 eV, and no value from this spectrum is corrected for that. If p, d or f levels of Am form a band edge, spin–orbit coupling mixes them, which can brighten a weak or forbidden transition, though not one that parity forbids. r²SCAN misplaces the f levels of Am, so the transitions from or to them are unreliable.", "The remaining notes are on the crystal's structure and ground state.", "The ground state's moments on americium are the spins alone, without the orbital moments that spin–orbit coupling brings. The real moments on americium, and their order, may be quite different, or they may vanish.", "The magnetic order is undecided, since the lowest states are too close to rank with confidence.", "The gap depends on the order: in r²SCAN and on the same k-points, another state, with opposed spins and no net moment, has a gap that is 0.07 eV wider."]}, "run_times": {"this_property": ["HSE06 single point with band energies, 2 runs (15 atoms, 4×4×4 k-mesh, bands at 1 k-point, spin-polarised): 39 to 41 s each on 16 vCPUs.", "PBEsol+U single point, 2 runs (15 atoms, 25 k-points, spin-polarised): 6 to 8 s each on 4 vCPUs (Intel Xeon).", "PBEsol+U search for the lowest filling of the orbitals (15 atoms, 25 k-points, spin-polarised, light settings): 1.8 min on 4 vCPUs (Intel Xeon).", "r²SCAN single point with independent-particle optics, 2 runs (15 atoms, 400 k-points, spin-polarised): 15 s (1 k-point for the optics, 31 empty bands) and 2.8 min (48 empty bands, k·p interpolation between the k-points) on 16 vCPUs.", "Together these used 78 vCPU-minutes."]}}